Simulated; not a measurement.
{"formula": "Ca5Au4Zn", "space_group": "P4/mmm", "property": "orbital make-up of the electronic states", "method": {"name": "r²SCAN, with Löwdin's projections of the states", "program": "our DFT code", "known_error": "In our tests on 61 crystals, our DFT code and VASP agreed within 0.05 eV on a centre and 1 point on a share nine times in ten, but another choice of orbitals often changes a share by 10 to 60% of itself, and typically moves a centre by 0.1 eV, or by 0.3 for an early metal's d and 0.7 for a metal's p."}, "notes": ["Our DFT code projects the states on free atoms' orbitals, made orthogonal by Löwdin's method, and our own script averages over energy, so counts and shares are approximate.", "A shell's centre is the mean energy of the middle 80% of its filled states, over all its element's atoms, and its marks are the means around their 10% and 90% points. Its count includes its share of the bonds, so a formally empty shell has one too.", "In our tests against measurement (in arXiv:1505.05245 and arXiv:2007.11150), r²SCAN put the d states of Zn and Cd 1.6 to 3.2 eV too high.", "Energies are from the Fermi level, and states are counted down to −12 eV, or −17 for Zn 3d. A shell may have gaps between its marks, so its centre is a mean and needn't be a level. Weight in a distant band can pull a mark far out, and the centre too.", "Densities of states are of both spins, and are converged to about 5%, except beside narrow peaks and in dips. Those at the Fermi level are averaged over about 0.1 eV, so beside a steep edge they take in its tail.", "The empty d shell of Ca is projected on for the shares, and not for the counts.", "The d shell of Ca is wide enough to take in part of the neighbours' states, so its weight at the Fermi level can be too high.", "These states are calculated without spin–orbit coupling, which would split Au 5d."], "caution": "Some of these results are doubtful; see the notes after them.", "structure": {"cell": {"a": 3.622, "c": 18.001}, "sites": [["Ca", "1a", 0, 0, 0], ["Ca", "2g", 0, 0, 0.1988], ["Ca", "2g", 0, 0, 0.3968], ["Au", "2h", 0.5, 0.5, 0.0992], ["Au", "2h", 0.5, 0.5, 0.2992], ["Zn", "1d", 0.5, 0.5, 0.5]], "relaxed_in": "r²SCAN", "starting_structure": "a calculated one from the Alexandria database"}, "values": {"filled_shells": {"Au 5d": {"electrons_per_atom": 9.9, "centre_eV": -4.72, "lower_mark_eV": -5.2, "upper_mark_eV": -4.1}, "Zn 3d": {"electrons_per_atom": 10.0, "centre_eV": -7.23, "lower_mark_eV": -7.3, "upper_mark_eV": -7.2}}, "states_at_the_fermi_level_per_eV_per_atom": 0.71, "mean_states_per_eV_per_atom_in_ranges_from_the_fermi_level": {"−1.5 to 0 eV": 0.36, "−0.3 to 0 eV": 0.67, "0 to 0.3 eV": 0.67, "0 to 1.5 eV": 0.53}, "shares_at_the_fermi_level_percent": {"Ca 3d": 48, "Au 5d": 3, "the rest": 49}, "states_at_the_fermi_level_per_eV_per_atom_of_its_element": {"Ca 3d": 0.69, "Au 5d": 0.051, "Zn 3d": 0.007}}, "ground_state": {"method": "r²SCAN", "program": "our DFT code", "energy_above_hull_meV_per_atom": 53, "magnetic_order": "none"}, "notes_on_the_results": {"notes": ["Within 1.5 eV of the Fermi level the density of states, per eV and atom and averaged over about 0.1 eV, is highest (0.73) at +0.05 eV. Within 1.5 eV of the Fermi level it is lowest (0.14) at the lower end of that range.", "The rest of the states lies in shells that aren't named, such as most elements' outer s, or in no orbital, as between the atoms. At the Fermi level it is so large that the named shells are a poor description. Most metals' empty p shells aren't projected on, so their neighbours' counts and shares take in part of that weight."]}, "run_times": {"this_property": ["Our DFT code, r²SCAN single point with density of states, 2 runs (10 atoms, 300 k-points, 1,296-point k-mesh for the density of states): 21 to 23 s each on 16 vCPUs (AMD EPYC).", "Of these, the runs added for the analysis of the shells (methods run: r²SCAN) used 5.6 vCPU-minutes.", "Of these, the runs added for the analysis of the Fermi level (methods run: r²SCAN) used 6.1 vCPU-minutes.", "A calculation may also rest on runs that weren't added for it."]}}